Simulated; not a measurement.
{"formula": "Nb8Mo", "space_group": "I4/mmm", "property": "electric field gradients and quadrupole couplings", "method": {"name": "r²SCAN", "program": "dft", "known_error": "In our tests on 74 crystals, 83 quadrupole couplings of various elements lay typically 10% from the measured ones, and within 25% four times in five, though small ones can be far off."}, "notes": ["The gradients are for atoms at rest. Vzz is the tensor's principal value of largest size. A coupling is the size of eQVzz/h, for the isotope's tabulated quadrupole moment Q (Stone, IAEA, INDC(NDS)-0833, 2021). A site's number counts its element's sites in the structure's order."], "caution": "Some of these results are doubtful; see the notes after them.", "values": {"sites": {"Nb1": {"Vzz_1e21_V_per_m2": -1.88, "asymmetry": 0.72, "Vzz_axis": "at right angles to c", "isotope": "93Nb", "quadrupole_coupling_size_MHz": 14.6, "highest_NQR_line_MHz": 2.32}, "Nb2": {"Vzz_1e21_V_per_m2": 0.58, "asymmetry": 0.37, "Vzz_axis": "at right angles to c", "isotope": "93Nb", "quadrupole_coupling_size_MHz": 4.48, "highest_NQR_line_MHz": 0.737}, "Mo": {"Vzz_1e21_V_per_m2": 0.14, "asymmetry": 0.0, "isotope": "95Mo", "quadrupole_coupling_size_MHz": 0.075, "highest_NQR_line_MHz": 0.023}}}, "structure": {"cell": {"a": 9.872, "c": 3.275}, "sites": [["Nb", "8h", 0.3372, 0.3372, 0], ["Nb", "8i", 0.3335, 0, 0], ["Mo", "2a", 0, 0, 0]], "relaxed_in": "r²SCAN", "starting_structure": "a calculated one from the Alexandria database"}, "ground_state": {"method": "r²SCAN", "program": "dft", "energy_above_hull_meV_per_atom": 6, "magnetic_order": "none"}, "notes_on_the_results": {"notes": ["At Nb2, a coarser mesh of k-points changes the gradient by 10%.", "By Löwdin's projections, Nb1's d orbitals hold 4.30 electrons, and dxy + dx²−y² − (dxz + dyz)/2 − dz² is +0.04, with z along the axis of Vzz; Nb2's d orbitals hold 4.35 electrons, and dxy + dx²−y² − (dxz + dyz)/2 − dz² is +0.01, with z along the axis of Vzz. These counts move charge from anions to cations, so they compare only between sites with like neighbours, and to about 0.03 electron. A positive imbalance makes Vzz more positive, but uneven p orbitals, which aren't counted, often outweigh it.", "At Mo, a coarser mesh of k-points may change the gradient by up to a quarter, or by 0.04 × 10²¹ V/m² where it is small."]}, "run_times": {"this_property": ["r²SCAN single point with electric field gradients (9 atoms, 2,592 k-points): 10 s on 16 vCPUs (AMD EPYC).", "r²SCAN single point with electric field gradients (9 atoms, 1,280 k-points): 19 s on 4 vCPUs (AMD EPYC).", "r²SCAN single point (9 atoms, 648 k-points): 17 s on 4 vCPUs (AMD EPYC).", "Together these used 5.1 vCPU-minutes."]}}